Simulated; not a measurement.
{"formula": "C12H8Cl4N2", "space_group": "C2/c", "property": "Bader charges", "method": {"name": "r²SCAN+rVV10, with Bader's analysis of the density", "program": "our DFT code", "known_error": "In our tests on over 100 crystals, our DFT code's and VASP's mean charges of an element differed by 0.01 e in the median, and by about 0.3 e at most, in perchlorates, where our DFT code's match a calculation with all the electrons."}, "notes": ["Sites are numbered by element in the order of the structure's list, and are given only where an element's atoms differ by 0.05 e or more.", "A Bader charge is not an oxidation state: in a salt it's usually smaller, and in an alloy it also counts how the atoms share the space.", "Our own script averages the atoms' charges, and gives any maximum of the density on a bond between two like atoms of a non-metal or metalloid to those atoms.", "The remaining notes are on the crystal's structure and ground state.", "In a crystal of molecules, the gap in r²SCAN+rVV10 was typically 35 to 45% narrower than by G₀W₀ in our tests."], "values": {"mean_charges_e": {"C": 0.12, "H": 0.26, "N": -1.24, "Cl": -0.26}, "charges_of_unlike_sites_e": {"C1": 0.05, "C2": 0.03, "C3": 0.07, "C4": 0.04, "C5": 0.03, "C6": 0.51, "H1": 0.1, "H2": 0.06, "H3": 0.42, "H4": 0.45}, "mean_basin_volumes_Å3": {"C": 9.5, "H": 4.7, "N": 16.0, "Cl": 28.0}}, "structure": {"cell": {"a": 23.929, "b": 3.803, "c": 17.323, "beta": 131.24}, "sites": [["C", "8f", 0.0352, 0.2063, 0.2598], ["C", "8f", 0.0368, 0.3431, 0.1862], ["C", "8f", 0.1011, 0.3608, 0.2017], ["C", "8f", 0.1041, 0.0919, 0.3511], ["C", "8f", 0.1688, 0.1032, 0.3668], ["C", "8f", 0.1693, 0.2385, 0.2922], ["H", "8f", 0.0136, 0.4481, 0.3844], ["H", "8f", 0.2202, 0.0044, 0.438], ["H", "8f", 0.2192, 0.2781, 0.6198], ["H", "8f", 0.236, 0.4199, 0.2661], ["N", "8f", 0.233, 0.2382, 0.3063], ["Cl", "8f", 0.0983, 0.4528, 0.6077], ["Cl", "8f", 0.1139, 0.077, 0.9533]], "relaxed_in": "r²SCAN+rVV10", "starting_structure": "a measured one from the Crystallography Open Database"}, "ground_state": {"method": "r²SCAN+rVV10", "program": "our DFT code", "energy_above_hull_meV_per_atom": 255, "magnetic_order": "none"}, "run_times": {"this_property": ["Our DFT code, r²SCAN+rVV10 single point with Bader charges (52 atoms, 80 k-points): 25 s on 16 vCPUs (AMD EPYC)."]}}